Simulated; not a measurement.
{"property": "capture of carriers at a defect's level", "host": "silicon", "formula": "Si", "space_group": "Fd-3m", "defect": "In on a site of Si next to Pt on a site of Si", "symbol": "In_Si–Pt_Si", "level": "(+1/0)", "series": ["Capture at the levels of In_Si–Pt_Si in silicon", "Capture at the (+1/0) level of In_Si in silicon, alone and with a neighbouring defect", "Capture at the (+1/0) level of Pt_Si in silicon, alone and with a neighbouring defect"], "method": "Every value is calculated by DFT, and not measured, in our plane-wave PAW DFT code. Each is under its method's name: the screened hybrid HSE06; DD-r²SCAN, which is r²SCAN with a share of 1/ε∞ = 0.089 of unscreened exact exchange; the middle-range hybrid HISS; or plain r²SCAN, whose gap is too narrow. The cell has 216 sites, on r²SCAN's lattice, with a shifted 2×2×2 k-mesh and smooth cutoffs centred on 330 eV (HSE06 and HISS) and 570 eV (DD-r²SCAN and r²SCAN). Each charge's start came from a search of many sites, shapes and spins in r²SCAN and HSE06, on an earlier build. HSE06 relaxed those starts. To find two states that a downhill path joins, one charge's structure is then given the other charge and relaxed. Each method relaxed both states at those spins, and followed each along the line through the minima, with closed shells kept unpolarised. Lower electronic states were searched for at both minima's structures, and not at the other points. The points take a looser SCF tolerance than the default, which moved a test's energy by under 0.2 meV. Where the carrier leaves its orbital on the defect, the difference of the two curves is extended as a straight line. Levels have Kumagai and Oba's correction (Phys. Rev. B 89, 195205), and count from that method's own band edges. Cross-sections follow Alkauskas, Yan and Van de Walle (Phys. Rev. B 90, 075202), on each method's anharmonic curves. All take HSE06's electron–phonon coupling with the bands within 26 meV of the edge, uncorrected for the cell's charge, and a point charge's Sommerfeld factor at HSE06's harmonic mean mass. That analysis is by our own code. There is no spin–orbit coupling, dispersion term, vibrational entropy or narrowing of the gap by vibrations.", "lab_check": {"result": "This kind missed most of the marks that were set before it was compared with measurements. Only its levels passed. The figures are HSE06's, mostly for Si, Ge and GaN, and no gate oxide or silicon nitride was checked.", "levels": "Passed in HSE06 and DD-r²SCAN, and missed in the other two. 55 of 57 were found, and missed by 0.13 eV on average (10% of the gap), and by up to 0.67. DD-r²SCAN's missed by 0.13, HISS's by 0.18 and r²SCAN's by 0.28. Differences within a host missed by 0.14 eV, which is 90% of their mean size, though those over 0.2 eV had the right sign in 93% of pairs. The only three in oxides (Ga₂O₃ and ZnO) were all about 0.4 eV too shallow (34 to 71% of their depth). HSE06's gaps of GaN and AlN are 8% too narrow, and the other hybrids' 5 to 16% too wide. Oxides' gaps may be further off.", "relaxation_energies": "Missed. 20 were too large by 0.17 eV on average (53% of the measured mean), as an offset and not a factor, and the other hybrids' were larger still. In GaN about 0.07 eV of that comes from how the measured ones are defined. Changes within a host were good to 28%, and those over 0.1 eV had the right sign in 96% of pairs. Ten phonon energies were 37% too low, largely as they leave out the ions beyond the cell.", "light": "Missed. All 16 energies were too low, by 0.45 eV on average (17%; DD-r²SCAN's missed by 12% and HISS's by 11%) and by up to 1.3 in ZnO, though changes over 0.2 eV within a host all had the right sign. Ten widths in GaN were within 11% on average, but their order was unreliable.", "cross_sections": "Missed badly. 30 of 44 got a value. The 16 that release under three times their relaxation energy were off by a median factor of 10, and by up to 10⁵. The other 14 were off by a median factor of about 6,000, and by up to 10¹⁰ or more, nearly all too low, as were all 7 at attractive centres.", "barriers": "Missed. The cross-sections' own had a value for only 11, which missed by 0.02 eV on average, or as much as their size. Of the 16 classical barriers on the curves, 8 were under 0.1 eV, and the rest were 0.12 to 2.3 eV. So a high barrier or a small cross-section here doesn't show that the real capture is slow."}, "known_error": "A random sample, of 69 levels of 25 defects, was repeated in HSE06 in a cell about twice as large, at one k-point. In gaps over 2 eV the levels moved by 0.3% of the gap on average, the relaxation energies by 1.5% of their mean and the barriers by 5% of theirs. In narrower gaps those were 1.3%, 7% and 27%, the last mostly in a few cases. Cross-sections typically moved under twofold, but at worst by over 10⁵ (in Ge). By the later, fuller set of those repeats, about one in nine distances between the minima, and one in seven Huang–Rhys factors, moved by 10% or more. Searching 26 crossings in all coordinates changed their barriers by about 20% of their mean, and lowered 5 by over 0.1 eV. In a small cell, VASP's HSE06 repeated 172 sums of the two relaxation energies to 0.3% of their mean in the wider gaps, and to 0.5% in the narrower. In one more it ended in another electronic state, and was 55% higher. A barrier that rests on an extended curve is rough. Searching 61 defects again, with three times the random moves, found a lower state at 7 of their 183 stable charges (4%).", "definitions": "Q is the mass-weighted distance along the straight line from the higher charge's minimum (x = 0) to the lower's (x = 1). A charge's relaxation energy is its energy at the other's structure above its own minimum. Its phonon energy is from the cell's curvature along Q about that minimum, and its Huang–Rhys factor counts the phonons in its relaxation. A barrier on the curves is the least classical energy at which the two states meet, with the carrier at its band's edge. Tunnelling or a crossing off the line can make a real activation energy far lower, and a repulsive centre's field adds to it. Marcus's is (released − λ)²/4λ, for the mean relaxation energy λ, where the two are within twofold. A capture is inverted if it releases more than the final charge's relaxation energy. Light's energies are vertical ones, between the level and that band's edge. They're given where they lie in the gap and both charges keep the carrier on the defect, and don't show that it glows. A width is at half height, for a Gaussian. It takes one vibration along the line for all those in the cell, and so is narrower than they would give wherever soft and stiff ones both take part. A cross-section is for direct capture by many phonons alone, into one final structure, and is the coefficient over √(3kT/m), with the density-of-states mass. It leaves out capture through excited or hydrogen-like states, other vibrations, Auger capture and light, so a real one can be far larger. The carrier is taken to be in its band, though many oxides trap holes by themselves. A host's atom between the sites, with an empty site beside it, has sometimes just swung aside by about 1 Å, with its bonds whole. A small v is a vacancy.", "notes_with_values_in_HSE06_unless_they_name_another_method": ["Some of these results are doubtful; see the notes after them."], "band_gap_eV": {"HSE06": 1.14, "DD-r²SCAN": 1.15, "HISS": 1.42, "r²SCAN": 0.77}, "level_above_valence_band_eV": {"HSE06": 0.4, "DD-r²SCAN": 0.39, "HISS": 0.49, "r²SCAN": 0.27}, "distance_between_the_minima_u½Å": {"HSE06": 3.21, "DD-r²SCAN": 2.85, "HISS": 3.3, "r²SCAN": 2.63}, "longest_move_of_an_atom_Å": {"HSE06": 0.17, "DD-r²SCAN": 0.15, "HISS": 0.17, "r²SCAN": 0.14}, "states": [{"charge": 1, "net_spin_μB": 0, "structure_in_HSE06": "One Pt lies on a 4-fold site of Si, with 3 Si at 2.35 Å and 1 In at 2.63 Å. One In lies on a 4-fold site of Si, with 3 Si at 2.54 Å and 1 Pt at 2.63 Å. Those two atoms are 2.63 Å apart.", "relaxation_energy_eV": {"HSE06": 0.14, "DD-r²SCAN": 0.12, "HISS": 0.17, "r²SCAN": 0.11}, "phonon_energy_meV": {"HSE06": 11, "DD-r²SCAN": 12, "HISS": 12, "r²SCAN": 12}, "Huang_Rhys_factor": {"HSE06": 12.0, "DD-r²SCAN": 10.0, "HISS": 14.0, "r²SCAN": 8.8}}, {"charge": 0, "net_spin_μB": 1, "structure_in_HSE06": "One Pt lies 0.31 Å from a 4-fold site of Si, with 3 Si at 2.33 Å and 1 In at 2.64 Å. One In lies on a 4-fold site of Si, with 3 Si at 2.54 to 2.55 Å and 1 Pt at 2.64 Å. Those two atoms are 2.64 Å apart.", "relaxation_energy_eV": {"HSE06": 0.15, "DD-r²SCAN": 0.13, "HISS": 0.18, "r²SCAN": 0.09}, "phonon_energy_meV": {"HSE06": 11, "DD-r²SCAN": 12, "HISS": 12, "r²SCAN": 12}, "Huang_Rhys_factor": {"HSE06": 14.0, "DD-r²SCAN": 11.0, "HISS": 15.0, "r²SCAN": 7.4}}], "electron_capture": {"reaction": "In_Si–Pt_Si(+1) + e⁻ → In_Si–Pt_Si(0)", "centre": "attractive", "energy_released_eV": {"HSE06": 0.74, "DD-r²SCAN": 0.76, "HISS": 0.93, "r²SCAN": 0.51}, "barrier_rests_on_an_extended_curve_in": "HSE06, DD-r²SCAN, HISS and r²SCAN", "barrier_on_the_curves_eV": {"HSE06": 0.69, "DD-r²SCAN": 0.84, "HISS": 0.98}, "Marcus's_barrier_eV": {"HSE06": 0.61, "DD-r²SCAN": 0.77, "HISS": 0.85, "r²SCAN": 0.44}, "emitted_light_eV": {"HSE06": 0.59, "DD-r²SCAN": 0.62, "HISS": 0.76, "r²SCAN": 0.42}, "its_width_at_0_K_eV": {"HISS": 0.11, "r²SCAN": 0.05}, "absorbed_light_that_frees_the_carrier_eV": {"HSE06": 0.88, "DD-r²SCAN": 0.88, "HISS": 1.1, "r²SCAN": 0.61}, "doubts_on_the_cross_section": "In HSE06 the capture releases over three times its relaxation energy, where one vibration gives far too little, and other routes usually take over. An attractive centre often captures much faster through its hydrogen-like states.", "direct_multiphonon_cross_section_at_300_K_cm²": {"HSE06": 1.2e-23, "DD-r²SCAN": "under 1e-24", "HISS": "under 1e-24"}, "in_HSE06": {"coupling_eV_per_u½Å": 0.0037, "coupling_taken_at": "In_Si–Pt_Si(0)", "Sommerfeld_factor_at_300_K": 7.4, "coefficient_at_300_K_cm³_per_s": 2.5e-16, "cross_section_cm²": {"150 K": "under 1e-24", "450 K": 3.6e-21}, "its_activation_energy_near_300_K_eV": 0.4}}, "hole_capture": {"reaction": "In_Si–Pt_Si(0) + h⁺ → In_Si–Pt_Si(+1)", "centre": "neutral", "energy_released_eV": {"HSE06": 0.4, "DD-r²SCAN": 0.39, "HISS": 0.49, "r²SCAN": 0.27}, "barrier_rests_on_an_extended_curve_in": "HSE06, DD-r²SCAN and HISS", "barrier_on_the_curves_eV": {"HSE06": "0.1 to 0.2, by where the extension begins", "DD-r²SCAN": "0.2 to 0.3, by where the extension begins", "HISS": "0.2 to 0.3, by where the extension begins", "r²SCAN": 0.11}, "Marcus's_barrier_eV": {"HSE06": 0.11, "DD-r²SCAN": 0.13, "HISS": 0.14, "r²SCAN": 0.08}, "emitted_light_eV": {"HSE06": 0.26, "DD-r²SCAN": 0.27, "HISS": 0.32, "r²SCAN": 0.16}, "its_width_at_0_K_eV": {"HSE06": 0.08, "DD-r²SCAN": 0.08, "HISS": 0.1, "r²SCAN": 0.08}, "absorbed_light_that_frees_the_carrier_eV": {"HSE06": 0.55, "DD-r²SCAN": 0.53, "HISS": 0.66, "r²SCAN": 0.35}, "direct_multiphonon_cross_section_at_300_K_cm²": {"r²SCAN": 1.2e-15}, "in_HSE06": {"coupling_eV_per_u½Å": 0.021, "coupling_taken_at": "In_Si–Pt_Si(0)", "Sommerfeld_factor_at_300_K": 1.0}}, "agreement_between_methods": {"the_level_lies": {"in the gap's lower half": "HSE06, DD-r²SCAN, HISS and r²SCAN"}, "the_electron's_capture_is": {"inverted": "HSE06, DD-r²SCAN, HISS and r²SCAN"}, "the_hole's_capture_is": {"inverted": "HSE06, DD-r²SCAN, HISS and r²SCAN"}, "range_of_λ_among_the_hybrids_as_percent_of_its_mean": 29}, "atoms_in_HSE06": {"orbital_that_takes_the_carrier": "By Löwdin's projections at x = 0.5 and one k-point, which can make like atoms differ, it has 19% on Si2 (mostly p), 19% on Si1 (mostly p) and 12% on Pt1 (mostly d), and 14% on the half of the atoms that is furthest from the defect.", "bonds_and_near_distances_that_change_most_Å_from_+1_to_0": ["Si1–Si8 2.373 → 2.329", "Si7–Si2 2.373 → 2.329", "Si9–Si7 2.373 → 2.344", "Si10–Si8 2.373 → 2.344", "Si3–Pt1 2.346 → 2.326", "Si10–Si11 2.365 → 2.348"], "columns": "atom | place at x = 0, in Å from the defect's middle | move to x = 1, in Å | moments at x = 0 and 1, in μB", "nearest_atoms": ["Pt1 | -0.76 0.76 -0.76 | -0.03 0.03 -0.16 | 0.00 0.20", "In1 | 0.76 -0.76 0.76 | -0.08 0.08 -0.06 | 0.00 0.02", "Si1 | -2.06 -0.70 -2.06 | -0.08 -0.07 0.06 | 0.00 0.13", "Si2 | 0.70 2.06 -2.06 | 0.07 0.08 0.06 | 0.00 0.13", "Si3 | -2.06 2.06 0.70 | 0.06 -0.06 -0.05 | 0.00 0.03", "Si4 | 2.16 0.83 2.16 | -0.01 -0.02 -0.02 | 0.00 0.03", "Si5 | 2.16 -2.16 -0.83 | -0.03 0.03 0.02 | 0.00 0.00", "Si6 | -0.83 -2.16 2.16 | 0.02 0.01 -0.02 | 0.00 0.03", "Si7 | 2.06 3.39 -0.64 | 0.07 0.06 0.01 | 0.00 0.04", "Si8 | -3.39 -2.06 -0.64 | -0.06 -0.07 0.01 | 0.00 0.04", "Si9 | 3.41 4.75 -2.04 | 0.04 0.04 0.01 | 0.00 0.03", "Si10 | -4.75 -3.41 -2.04 | -0.04 -0.04 0.01 | 0.00 0.03", "Si11 | -6.11 -4.78 -0.66 | -0.02 -0.03 0.01 | 0.00 0.01"]}, "curves_in_HSE06": {"columns": "x | Q in u½Å | the cell's energy in eV above its own minimum, of In_Si–Pt_Si(+1) | of In_Si–Pt_Si(0). Brackets mark a point that the curve leaves out, as one charge's electrons are changing their state there or before it, and a dash one that wasn't obtained.", "points": ["-3.71 | -11.92 | 2.566 | –", "-2.73 | -8.76 | 1.394 | –", "-1.84 | -5.90 | 0.616 | –", "-0.96 | -3.08 | 0.160 | (0.274)", "0.00 | 0.00 | 0.000 | (0.149)", "0.25 | 0.80 | 0.010 | 0.085", "0.50 | 1.61 | 0.037 | 0.038", "0.75 | 2.41 | 0.081 | 0.010", "1.00 | 3.21 | 0.140 | 0.000", "1.97 | 6.32 | 0.492 | 0.141", "2.99 | 9.59 | (1.078) | 0.614", "3.96 | 12.70 | (1.911) | 1.420", "4.93 | 15.83 | (3.065) | 2.613"]}, "host_crystal": {"primitive_cell_Å": ["0.0000 2.7221 -2.7221", "-2.7221 -2.7221 0.0000", "0.0000 2.7221 2.7221"], "supercell_matrix": [[-3, -6, -3], [-3, 0, 3], [-3, 0, -3]], "nearest_image_Å": 16.3, "means_over_directions_in_HSE06": {"optical_permittivity": 11.22, "static_permittivity": 11.2}, "masses_of_one_band_and_valley_in_HSE06": {"electron": {"density_of_states": 0.32, "harmonic_mean": 0.26}, "hole": {"density_of_states": 0.57, "harmonic_mean": 0.22}}}, "notes_on_the_results": {"notes_with_values_in_HSE06_unless_they_name_another_method": ["In HSE06 and DD-r²SCAN the carrier changes its orbital on the defect between the minima. The curves keep to one orbital, so barriers beyond that change are less sure."]}, "run_times": ["HSE06 relaxation and search for lower electronic states in our DFT code, 3 runs (216 atoms): 31 to 69 s each on one H100.", "HSE06 in our DFT code: both charges' relaxations, the points of both curves, and the searches for lower electronic states (216 atoms): 330 s on one H100.", "HSE06 relaxation of the perfect supercell, and band edges in the primitive cell, in our DFT code (216 atoms): 14 s on one H100.", "HSE06 electron–phonon couplings with the band edges in our DFT code (216 atoms): 232 s on one H100.", "DD-r²SCAN in our DFT code: both charges' relaxations, the points of both curves, and the searches for lower electronic states (216 atoms): 1,087 s on one H100.", "DD-r²SCAN relaxation of the perfect supercell, and band edges in the primitive cell, in our DFT code (216 atoms): 26 s on one H200.", "HISS in our DFT code: both charges' relaxations, the points of both curves, and the searches for lower electronic states (216 atoms): 392 s on one H100.", "HISS relaxation of the perfect supercell, and band edges in the primitive cell, in our DFT code (216 atoms): 37 s on one H200.", "r²SCAN in our DFT code: both charges' relaxations, the points of both curves, and the searches for lower electronic states (216 atoms): 5,098 s on 32 vCPUs (AMD EPYC 9755).", "r²SCAN relaxation of the perfect supercell, and band edges in the primitive cell, in our DFT code (216 atoms): 57 s on 32 vCPUs (AMD EPYC)."]}